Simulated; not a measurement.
{"formula": "K(H2SO4)(HSO4)", "space_group": "P2_1/c", "property": "refractive index and optical absorption", "method": {"name": "r²SCAN by independent particles, moved to HSE06's gap, without excitons, local fields, phonons or spin–orbit coupling", "program": "dft", "known_error": "In our tests on 54 crystals with direct gaps over 1.2 eV, it missed the refractive index measured below the gap by 3% on average, while Abbe numbers were about a quarter too high, and absorption near the edge was often only half the measured."}, "notes": ["The onsets share the error of HSE06's gap. In our tests on 19 crystals other than halides to which it gave over 6 eV, HSE06 missed the measured gap, mostly an edge of absorption, by 0.65 eV on average, and was usually too narrow.", "The remaining notes are on the crystal's structure and ground state.", "The gap in r²SCAN is typically 20 to 30% too narrow, by our tests."], "structure": {"cell": {"a": 7.663, "b": 11.45, "c": 8.61, "beta": 112.01}, "sites": [["K", "4e", 0.1435, 0.2485, 0.0546], ["H", "4e", 0.2306, 0.5817, 0.4936], ["H", "4e", 0.2528, 0.62, 0.8496], ["H", "4e", 0.3537, 0.5703, 0.2026], ["S", "4e", 0.065, 0.4995, 0.2627], ["S", "4e", 0.4295, 0.7092, 0.0711], ["O", "4e", 0.0375, 0.6109, 0.755], ["O", "4e", 0.0506, 0.1032, 0.2741], ["O", "4e", 0.1923, 0.5006, 0.4552], ["O", "4e", 0.1914, 0.0074, 0.6698], ["O", "4e", 0.2608, 0.7237, 0.5466], ["O", "4e", 0.3992, 0.2281, 0.8961], ["O", "4e", 0.3932, 0.6318, 0.9154], ["O", "4e", 0.4674, 0.6245, 0.2186]], "relaxed_in": "r²SCAN", "starting_structure": "a calculated one from the Materials Project"}, "values": {"refractive_index_at_long_wavelengths": 1.51, "electronic_permittivity": 2.27, "refractive_index_at_589_nm": 1.52, "refractive_index_at_589_nm_by_polarisation": {"at 8° from c": 1.49, "along b": 1.52, "nearly perpendicular to the bc plane": 1.54}, "birefringence_at_long_wavelengths": 0.05, "birefringence_at_589_nm": 0.052, "abbe_number": 88, "onset_of_direct_absorption_at_1_per_μm_eV": 9.04, "onset_above_band_gap_eV": 1.31, "onset_of_direct_absorption_at_10_per_μm_eV": 9.92, "direct_absorption_at_589_nm_per_μm": 0, "efficiency_of_an_ideal_solar_cell_0.5_μm_thick_by_direct_absorption_percent": 0.0}, "ground_state": {"method": "r²SCAN", "program": "dft", "energy_above_hull_meV_per_atom": 0, "magnetic_order": "none"}, "notes_on_the_results": {"notes": ["Every transition is moved up by 1.19 eV, which makes the least direct gap 7.75 eV, as in HSE06. That is also its band gap, to within 0.02 eV.", "The transition across r²SCAN's least direct gap, at Γ, is forbidden or nearly so: its Kane energy 2|p|²/m is under 0.01 eV. The first transition at that point whose mean Kane energy is 1 eV or more lies 1.78 eV higher.", "Direct absorption that is under 1 per μm, but can still matter in a thick piece, begins at the least direct gap of 7.75 eV.", "Some polarisation reaches 1 per μm at 8.96 eV, and at 9.17 eV all of them do, a spread of 0.21 eV. The first polarisation lies nearly perpendicular to the bc plane and the last at 13° from c, 82° apart.", "Up to 15 eV, the mean ε₂, smoothed by 0.1 eV, has a peak of 3.6 at 11.5 eV."]}, "run_times": {"this_property": ["HSE06 single point with band energies (56 atoms, 8 k-points, bands at 4 k-points): 38 s on 32 vCPUs (AMD EPYC).", "r²SCAN single point with independent-particle optics (56 atoms, 24 k-points, 320 bands, k·p interpolation between the k-points): 60 s on 16 vCPUs (AMD EPYC).", "r²SCAN single point with independent-particle optics (56 atoms, 24 k-points, 1 k-point for the optics, 117 empty bands): 33 s on 16 vCPUs (AMD EPYC).", "Together these used 45 vCPU-minutes."]}}